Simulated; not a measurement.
{"formula": "Sn3TeSe8", "space_group": "R-3m", "property": "point defect", "of": {"defect": "F on Se's site", "site": ["Se", "18h", 0.1618, 0.8382, 0.0815]}, "method": {"name": "r²SCAN+rVV10 supercell at one k-point, searched from several starting structures in PBEsol, corrected for its size, and set against HSE06's band edges", "program": "VASP 6.6.1, with our DFT code for the band edges and the permittivity, and pydefect 0.10.1 for the correction", "known_error": "Twenty donors' levels were 0.15 eV from measured ones on average, but the seven deeper than 0.1 eV were 0.4 off and the worst 1.4; formation energies were 0.5 eV off for Schottky and Frenkel pairs, nearly all in halides, and a like calculation of neutral oxygen vacancies was 0.8 eV off; those tests had no host whose gap r²SCAN closes."}, "notes": ["F₂ is taken as no richer than at 1000 K and 1 bar, and all else is at 0 K."], "caution": "Some of these results are doubtful; see the notes after them.", "structure": {"cell": {"a": 7.705, "c": 18.905}, "sites": [["Sn", "9d", 0.5, 0, 0.5], ["Te", "3b", 0, 0, 0.5], ["Se", "6c", 0, 0, 0.2492], ["Se", "18h", 0.1618, 0.8382, 0.0815]], "relaxed_in": "r²SCAN+rVV10", "starting_structure": "a calculated one from the Alexandria database"}, "values": {"host_band_gap_eV": 0.3, "stable_charges": [1, 0], "transition_levels": [{"charges": "+1/0", "above_valence_band_eV": 0.29, "below_conduction_band_eV": 0.01, "kind": "shallow donor"}], "formation_energy_with_fermi_level_at_valence_band_top_eV": {"+1": 0.14, "0": 0.43}, "formation_energy_with_fermi_level_in_mid_gap_eV": 0.29, "growth_for_these_energies": {"favours_the_defect": "most", "chemical_potentials_from_elements_at_0_K_eV": {"F": -3.1, "Se": -0.01}, "in_equilibrium_with": ["the phases into which the crystal would decompose, in its place", "solid SnSe₂ from the Materials Project", "solid TeSe₂ from the Materials Project", "solid Sn₃F₈ from the Materials Project", "solid Te₂Se from our own calculations"]}}, "ground_state": {"method": "r²SCAN+rVV10", "program": "our DFT code", "energy_above_hull_meV_per_atom": 14, "magnetic_order": "none"}, "notes_on_the_results": {"notes": ["Charges from +1 to −1 were calculated, in a supercell of 48 atoms whose images lie 10.9 Å apart. There, at one mean-value k-point, away from Γ, VASP relaxed twelve defect structures with PBEsol, and then, with r²SCAN+rVV10, the best at each charge that the defect held. A relaxation stops, often at its first step in the second functional, once it is predicted to gain under 4 meV more in the first or 8 meV in the second, and that gain is counted. One that runs out of steps may have up to 50 meV left. The size correction (after Kumagai and Oba) uses a static permittivity of 7 to 35 by axis, from our DFT code's perturbation theory with r²SCAN. That functional gives this crystal next to no gap, so the permittivity is a rough one, from a coarse k-mesh that avoids the points of high symmetry. Of three sites it is on the one that is lowest at a charge of +1, by 0.04 and 0.08 eV in PBEsol. Its other charges were started only there, and on another site its levels may differ.", "Aligned by the mean electrostatic potential, HSE06's valence-band top lies 0.13 eV below r²SCAN+rVV10's, and its conduction-band bottom 0.17 eV above r²SCAN+rVV10's, whose gap is 0.01 eV with the supercell's settings. Since its bands meet or nearly do, r²SCAN+rVV10's edges needn't be the same states as HSE06's, so whatever rests on them is rough. Spin–orbit coupling is left out, and may narrow that gap by up to a few tenths of an eV. Unless it is said below, a deep level stays put while those edges move, so its depth changes by that edge's shift.", "The level (+1/0) is shallow: no deeper state of its electron was found by a search that began in PBEsol, and a hydrogen-like model with a calculated band mass of 0.37 free-electron masses binds it by roughly 0.012 eV.", "At a charge of +1, it has 2 Sn at 2.25 to 2.30 Å and 1 Te at 2.79 Å, where Se had 2 Sn at 2.72 Å and 1 Te at 2.80 Å, and lies 0.9 Å off the site.", "These energies put the crystal 14 meV per atom above its competing phases of other formulas, which is within the functional's error, so it is taken as level with them, which narrows the chemical potentials' range or fixes them.", "At a charge of −1 the extra electrons spread widely from each of the search's usual starting structures that settled in PBEsol, whose conduction band lies too low. So four distorted starting structures were relaxed again at a k-point where that band lies 0.50 eV higher. None gave a settled structure with those electrons localised in the gap. A DX centre isn't ruled out.", "With so narrow a gap in r²SCAN the bands are far from parabolic, so the band mass is rough, and so is a shallow level's depth. Only the nearest neighbours are listed, so longer bonds may be left out.", "The remaining notes are on the crystal's structure and ground state.", "The crystal's relaxation began in space group C2/m with 12 atoms in the primitive cell, and ended within 0.03 Å of the higher symmetry of space group R-3m.", "The ground state's bands, in r²SCAN+rVV10, touch or overlap only slightly, and that functional can close a real gap."]}, "run_times": {"this_property": ["Our DFT code, r²SCAN single point, 2 runs (12 atoms): 13 s (3×3×3 k-mesh) and 33 s (5×5×5 k-mesh) on 4 vCPUs (Intel Xeon).", "Our DFT code, r²SCAN single point (12 atoms, 300 k-points): 24 s on 16 vCPUs (Intel Xeon).", "Our DFT code, r²SCAN single point with band energies, 3 runs (12 atoms, 5×5×5 k-mesh): from 11 s (bands at 30 k-points) to 26 s (bands at 240 k-points) on 16 vCPUs (Intel Xeon), summing to 50 s.", "Our DFT code, r²SCAN single point with band energies (12 atoms, 4×4×4 k-mesh, bands at 4 k-points): 20 s on 4 vCPUs (Intel Xeon).", "Our DFT code, HSE06 single point with band energies (12 atoms, 48 k-points, bands at 2 k-points): 3.5 min on 16 vCPUs (Intel Xeon).", "Our DFT code, r²SCAN DFPT permittivity and Born charges with their ground state (12 atoms, 3×3×3 k-mesh): 4.4 min on 16 vCPUs (Intel Xeon).", "Our DFT code, r²SCAN DFPT Γ-point phonons with their ground state (12 atoms, 3×3×3 k-mesh): 14 min on 16 vCPUs (Intel Xeon).", "pydefect, finite-size charge corrections, 11 runs: 2 to 4 s each on 4 vCPUs, summing to 32 s.", "Its runs, timed or not, include those on the perfect crystal, and any on an element, but not those behind its hull of competing phases."]}}